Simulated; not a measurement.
{"formula": "Cu2GaCrO4", "space_group": "P-3m1", "property": "surface energy and band edges", "of": {"face": "(1 0 -1 1)", "termination": "half a plane of O, with half a plane of CuO at 0.41 Å, half a plane of Cr at 0.62 Å, half a plane of CuO at 0.82 Å, half a plane of O at 1.23 Å and Ga at 1.87 Å beneath it as cut"}, "method": {"name": "r²SCAN+U (U = 1 eV on Cr) on a slab", "program": "dft", "known_error": "Magnets with a gap are untested, and on ten faces of other crystals ionisation energies were on average 0.8 eV too low in r²SCAN and 0.4 eV off in HSE06, and up to 1.7 and 1.1 too low. No slab in those tests had a U."}, "notes": ["The slab was started in the crystal's magnetic order, and no other was tried at the face.", "The band edges are the crystal's own, and leave out the face's states in the gap.", "The moments are sizes, for each element's outermost atoms, however deep those lie. Each is within a sphere whose radius is about 0.4 of its atom's shortest bond, so a change in that bond at the face changes the value by that alone.", "The cut isn't flat, but goes round some atoms.", "The cut breaks 8.6 Ga–O (1.99 Å) and 5.8 Cr–O (1.99 Å) bonds per nm², for the two new faces together.", "With a U, the d or f electrons at a face may have several states, and no other was sought.", "The slab is bare and stoichiometric. A learned potential (PET-OMat) chose its cut and starting positions, from which r²SCAN+U relaxed it, with its middle held. A reconstruction may have been missed.", "The remaining notes are on the crystal's structure and ground state.", "In our tests on oxides, the gap in r²SCAN with a U missed measured ones by 0.5 eV on average, and was about as often too wide as too narrow.", "r²SCAN+U can choose the wrong magnetic order, or give one to a crystal that really has none."], "caution": "The crystal's structure or ground state is in some doubt; see the notes after the results.", "structure": {"cell": {"a": 2.969, "c": 11.415}, "sites": [["Cu", "2d", "1/3", "2/3", 0.2505], ["Ga", "1a", 0, 0, 0], ["Cr", "1b", 0, 0, 0.5], ["O", "2d", "1/3", "2/3", 0.0883], ["O", "2d", "1/3", "2/3", 0.4112]], "relaxed_in": "r²SCAN+U (U = 1 eV on Cr)", "starting_structure": "a calculated one from the Open Quantum Materials Database", "slab": {"atoms": 224, "thickness_A": 17.6, "surface_cell": {"a": 5.93, "b": 23.41, "gamma": 90.0}}}, "values": {"surface_energy_J_per_m2": 1.42, "ionisation_energy_eV": 5.67, "electron_affinity_eV": 3.98, "gap_at_face_eV": 0.87, "filled_surface_states_above_valence_top_eV": 0.67, "empty_surface_states_below_conduction_bottom_eV": 0.16, "tensile_surface_stress_averaged_over_directions_N_per_m": 0.4, "outer_atoms_move_out_from_slab_middle_A": {"O": -0.08}, "moment_within_spheres_of_topmost_atoms_μB": {"Cr": 2.38}, "their_moment_within_spheres_in_the_crystal_μB": {"Cr": 2.44}}, "ground_state": {"method": "r²SCAN+U", "program": "dft", "energy_above_hull_meV_per_atom": 0, "magnetic_order": "antiferromagnetic"}, "notes_on_the_results": {"notes": ["HSE06 wasn't run on this slab, and so gives no band edges, but it gives the crystal a gap of 2.85 eV.", "The remaining notes are on the crystal's structure and ground state.", "In its magnetic order, a distortion shifts atoms by up to 0.01 Å, which is averaged out in the structure that is given."]}, "run_times": {"this_property": ["The learned potential PET-OMat, first guess at the structure, which DFT may not use (32 atoms): 8 s on 4 vCPUs (AMD EPYC).", "The learned potential PET-OMat, screening and relaxations of candidate slabs, 6 runs: from 8 s (at most 96 atoms) to 8.4 min (at most 179 atoms, 7 faces) on 16 vCPUs, summing to 22 min.", "r²SCAN+U relaxation in a fixed cell, 9 runs (spin-polarised, cell with vacuum): from 50 s (64 atoms, 6 k-points, 4 steps) to 7.8 min (224 atoms, 4 k-points, 3 steps) on 16 vCPUs (AMD EPYC), summing to 44 min.", "r²SCAN+U relaxation in a fixed cell, 2 runs (14 k-points, spin-polarised, cell with vacuum, 4 steps): 12 min (160 atoms) and 24 min (224 atoms) on 32 vCPUs.", "r²SCAN+U single point, 12 runs (spin-polarised): from 19 s (32 atoms, 40 k-points) to 12 min (224 atoms, 10 k-points, cell with vacuum) on 16 vCPUs (AMD EPYC), summing to 62 min.", "r²SCAN+U single point, 3 runs (spin-polarised, cell with vacuum): from 9.2 min (224 atoms, 10 k-points) to 28 min (224 atoms, 30 k-points) on 32 vCPUs (AMD EPYC), summing to 55 min.", "r²SCAN+U single point with band energies, 4 runs (spin-polarised): from 11 s (32 atoms, 25 k-points, bands at 1 k-point) to 21 min (224 atoms, 10 k-points, bands at 14 k-points, cell with vacuum) on 16 vCPUs (AMD EPYC), summing to 38 min.", "r²SCAN+U single point with band energies (224 atoms, 10 k-points, bands at 13 k-points, spin-polarised, cell with vacuum): 20 min on 32 vCPUs (AMD EPYC).", "HSE06 single point with band energies (32 atoms, 25 k-points, bands at 4 k-points, spin-polarised): 2.2 min on 16 vCPUs (AMD EPYC).", "HSE06 single point (64 atoms, 6 k-points, spin-polarised, cell with vacuum): 6.6 min on 16 vCPUs (AMD EPYC).", "Together these used 106 vCPU-hours.", "These runs were for 5 cuts of its faces together."]}}